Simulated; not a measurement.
{"formula": "La3Rh2Pt2Ge4", "space_group": "Immm", "property": "electric field gradients and quadrupole couplings", "method": {"name": "r²SCAN", "program": "dft", "known_error": "These runs use's own PAW data, which differ from the ground state's."}, "notes": ["The gradients are for atoms at rest. Vzz is the tensor's principal value of largest size. A coupling is the size of eQVzz/h, for the isotope's tabulated quadrupole moment Q (Stone, IAEA, INDC(NDS)-0833, 2021). A site's number counts its element's sites in the structure's order.", "Spin–orbit coupling is left out, which can move the gradients at and beside Pt. In our tests it moved some heavy elements' by next to nothing, and Bi's in Bi₂Se₃ by over half.", "We haven't compared a gradient at Pt with measurement, so the known error doesn't cover it."], "caution": "Some of these results are doubtful; see the notes after them.", "structure": {"cell": {"a": 4.201, "b": 4.328, "c": 25.213}, "sites": [["La", "2a", 0, 0, 0], ["La", "4j", 0.5, 0, 0.3535], ["Rh", "4i", 0, 0, 0.2499], ["Pt", "4j", 0.5, 0, 0.0994], ["Ge", "4i", 0, 0, 0.45], ["Ge", "4j", 0.5, 0, 0.1991]], "relaxed_in": "r²SCAN", "starting_structure": "a calculated one from the Open Quantum Materials Database"}, "values": {"sites": {"La1": {"Vzz_1e21_V_per_m2": -1.35, "asymmetry": 0.59, "isotope": "139La", "quadrupole_coupling_size_MHz": 6.71, "highest_NQR_line_MHz": 1.38}, "La2": {"Vzz_1e21_V_per_m2": -3.18, "asymmetry": 0.98, "isotope": "139La", "quadrupole_coupling_size_MHz": 15.9, "highest_NQR_line_MHz": 3.05}, "Rh": {"Vzz_1e21_V_per_m2": 0.38, "asymmetry": 0.44}, "Pt": {"Vzz_1e21_V_per_m2": 42.6, "asymmetry": 0.34, "Vzz_axis": "along a"}, "Ge1": {"Vzz_1e21_V_per_m2": 7.12, "asymmetry": 0.19, "isotope": "73Ge", "quadrupole_coupling_size_MHz": 33.8, "highest_NQR_line_MHz": 5.61}, "Ge2": {"Vzz_1e21_V_per_m2": -2.93, "asymmetry": 0.5, "isotope": "73Ge", "quadrupole_coupling_size_MHz": 13.9, "highest_NQR_line_MHz": 2.26}}}, "ground_state": {"method": "r²SCAN", "program": "dft", "energy_above_hull_meV_per_atom": 0, "magnetic_order": "none"}, "notes_on_the_results": {"notes": ["By Löwdin's projections in the DFT code, Pt's d orbitals hold 9.00 electrons, and dxy + dx²−y² − (dxz + dyz)/2 − dz² is −0.10, with z along the axis of Vzz. These counts move charge from anions to cations, so they compare only between sites with like neighbours, and to about 0.03 electron. A positive imbalance makes Vzz more positive, but uneven p orbitals, which aren't counted, often outweigh it.", "The gradient at Pt is what is left of large parts that cancel.", "At La1, La2, Rh, Ge1 and Ge2, a coarser mesh of k-points may change the gradient by up to a quarter, or by 0.04 × 10²¹ V/m² where it is small.", "Where the asymmetry is near 1, Vzz's sign and axis say little."]}, "run_times": {"this_property": ["r²SCAN single point with electric field gradients (11 atoms, 880 k-points): 4.4 min on 4 vCPUs (Intel Xeon).", "r²SCAN single point with electric field gradients on a coarser k-mesh as a check (11 atoms, 400 k-points): 88 s on 4 vCPUs (Intel Xeon).", "r²SCAN single point (11 atoms, 400 k-points): 50 s on 4 vCPUs (AMD EPYC).", "Together these used 27 vCPU-minutes."]}}